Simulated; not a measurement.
{"formula": "ZnCrO4", "space_group": "C2/m", "property": "lattice thermal conductivity", "of": {"temperature_K": 300}, "method": {"name": "harmonic phonons by finite displacements in r²SCAN", "program": "Our DFT code for the forces and phonopy 4.13 for the interpolation, with our own scripts for the force constants and sums", "known_error": "In our tests of r²SCAN, 11 of 136 crystals with a measured structure had an imaginary mode, and in 7 crystals whose lowest mode was at 20i to 73i cm⁻¹, VASP's lay within 9 cm⁻¹ of it."}, "notes": ["Wavevectors q are in the reciprocal axes of the conventional cell.", "The remaining notes are on the crystal's structure and ground state.", "The gap in r²SCAN is typically 20 to 30% too narrow, by our tests."], "caution": "Some of these results are doubtful; see the notes after them.", "values": {"conductivity_W_per_m_K": null}, "structure": {"cell": {"a": 9.915, "b": 9.106, "c": 6.72, "beta": 104.2}, "sites": [["Zn", "4g", 0, 0.1817, 0], ["Zn", "4i", 0.2049, 0, 0.3635], ["Cr", "4h", 0, 0.2553, 0.5], ["Cr", "4i", 0.2757, 0, 0.9103], ["O", "4i", 0.1431, 0, 0.0374], ["O", "4i", 0.2128, 0, 0.6644], ["O", "8j", 0.044, 0.1553, 0.3153], ["O", "8j", 0.1336, 0.3533, 0.6056], ["O", "8j", 0.1358, 0.3518, 0.0223]], "relaxed_in": "r²SCAN", "starting_structure": "a calculated one from the Alexandria database"}, "ground_state": {"method": "r²SCAN", "program": "our DFT code", "energy_above_hull_meV_per_atom": 20, "magnetic_order": "none"}, "notes_on_the_results": {"notes": ["No conductivity was calculated, since the Boltzmann equation needs every phonon to be real.", "There are imaginary modes at 3 of the 6 wavevectors that were calculated. The lowest calculated mode is 29i cm⁻¹ at q = (1, 0, 1/2). It has 90% of its kinetic energy on O. O moves furthest. So the crystal would distort at 0 K, unless zero-point motion prevents it. Heat can make such a structure stable, which harmonic phonons can't show.", "The remaining notes are on the crystal's structure and ground state.", "The crystal lies 20 meV per atom above another structure of this formula, one from the Materials Project in space group Cmcm."]}, "run_times": {"this_property": ["Our DFT code, r²SCAN single point, 177 runs: from 9 s (24 atoms, 96 k-points) to 1.8 min (48 atoms, 48 k-points) on 16 vCPUs, summing to 2.2 h.", "Our DFT code, r²SCAN DFPT permittivity and Born charges with their ground state (24 atoms, 50 k-points, further k-points of its own for the field's response): 22 s on 16 vCPUs (Intel Xeon).", "phonopy, phonon spectrum and thermal properties from given force constants (24 atoms): 8 s on 4 vCPUs (AMD EPYC).", "phonopy, phonon density of states from given force constants (24 atoms): 3 s on 4 vCPUs (AMD EPYC).", "Together these used 35 vCPU-hours."]}}